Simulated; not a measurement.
{"formula": "CoMnO4", "space_group": "Pmc2_1", "property": "electronic permittivity and Born charges", "method": {"name": "HSE06 perturbation theory, with the ions held, on the structure from r²SCAN+U+rVV10 (U = 2.3 eV on Co and 1.7 eV on Mn), in its magnetic order", "program": "dft", "known_error": "In our tests of HSE06 on 15 magnetic insulators, beside four in which it gave no value or didn't finish, the electronic permittivity was typically 6% from the measured one, and no crystal's mean error was much over 10%, except in two compounds of Eu, whose values were 20 and 51% too high, but no tested crystal was made of layers or chains."}, "notes": ["The indices and the reflectance, at normal incidence, hold well below the gap and above the vibrations, and the polarisability is by Clausius and Mossotti's relation. A single permittivity is a mean over directions, and the single index and the reflectance follow from the mean electronic permittivity. The principal indices are listed lowest first, and the birefringence is their spread.", "Tensors have x along a and y in the plane of a and b, and a Born tensor is that of the atom at its site's listed position, with a row for each direction of the field. An element's sites are numbered in the structure's order.", "The structure's stability wasn't tested in HSE06.", "The remaining notes are on the crystal's structure and ground state.", "In our tests on oxides, the gap in r²SCAN with a U missed measured ones by 0.5 eV on average, and was about as often too wide as too narrow.", "r²SCAN+U+rVV10 can choose the wrong magnetic order, or give one to a crystal that really has none."], "caution": "Some of these results are doubtful; see the notes after them.", "structure": {"cell": {"a": 2.845, "b": 4.896, "c": 8.76}, "sites": [["Co", "2a", 0, 0.1686, 0], ["Mn", "2b", 0.5, 0.3313, 0.5002], ["O", "2a", 0, 0.162, 0.3923], ["O", "2a", 0, 0.4992, 0.1081], ["O", "2b", 0.5, 0.0054, 0.107], ["O", "2b", 0.5, 0.3321, 0.8929]], "relaxed_in": "r²SCAN+U+rVV10 (U = 2.3 eV on Co and 1.7 eV on Mn)", "starting_structure": "a calculated one from the Materials Project"}, "values": {"electronic_permittivity": 7.4, "refractive_index": 2.72, "principal_refractive_indices": [1.785, 3.066, 3.1], "birefringence": 1.315, "reflectance_below_the_gap": 0.214, "electronic_polarisability_Å3_per_formula_unit": 9.92, "electronic_permittivity_tensor": [[9.61, 0, 0], [0, 9.4, 0], [0, 0, 3.19]], "born_charges_e": [{"site": "Co", "mean": 3.77, "tensor": [[5.43, 0, 0], [0, 4.75, 0.21], [0, 0.08, 1.12]]}, {"site": "Mn", "mean": 4.61, "tensor": [[5.87, 0, 0], [0, 6.68, 0.21], [0, 0.08, 1.27]]}, {"site": "O1", "mean": -2.12, "tensor": [[-2.7, 0, 0], [0, -3.03, -0.11], [0, 0.02, -0.62]]}, {"site": "O2", "mean": -2.15, "tensor": [[-2.72, 0, 0], [0, -3.09, 0.11], [0, -0.03, -0.65]]}, {"site": "O3", "mean": -2.05, "tensor": [[-2.95, 0, 0], [0, -2.65, -0.11], [0, 0.03, -0.54]]}, {"site": "O4", "mean": -2.05, "tensor": [[-2.92, 0, 0], [0, -2.66, -0.11], [0, 0.02, -0.58]]}]}, "ground_state": {"method": "r²SCAN+U+rVV10", "program": "dft", "energy_above_hull_meV_per_atom": 145, "magnetic_order": "ferromagnetic"}, "notes_on_the_results": {"notes": ["Light that passes straight through the layers has indices of 3.066 and 3.100, which differ by 0.034.", "Where the gap without exact exchange is narrow or closed, as it is here, HSE06's electronic permittivity can be far off.", "The remaining notes are on the crystal's structure and ground state.", "The crystal's relaxation moved far from the starting structure.", "The crystal's relaxation began in space group P2_1 with 12 atoms in the primitive cell, and ended within 0.03 Å of the higher symmetry of space group Pmc2_1.", "Another structure of this formula, one from the Materials Project in space group Cmmm, lies 53 meV per atom below the crystal."]}, "run_times": {"this_property": ["HSE06 single point (12 atoms, 36 k-points, spin-polarised): 2.7 min on 16 vCPUs (AMD EPYC).", "HSE06 DFPT permittivity and Born charges with their ground state (12 atoms, 36 k-points, further k-points of its own for the field's response, spin-polarised): 3.0 min on 16 vCPUs (AMD EPYC).", "Together these used 90 vCPU-minutes."]}}